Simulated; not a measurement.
{"formula": "Sc2Te3", "space_group": "P-1", "property": "orbital make-up of the electronic states", "method": {"name": "r²SCAN+rVV10, with Löwdin's projections of the states", "program": "our DFT code", "known_error": "In our tests on 61 crystals, our DFT code and VASP agreed within 0.05 eV on a centre and 1 point on a share nine times in ten, but another choice of orbitals often changes a share by 10 to 60% of itself, and typically moves a centre by 0.1 eV, or by 0.3 for an early metal's d and 0.7 for a metal's p."}, "notes": ["Our DFT code projects the states on free atoms' orbitals, made orthogonal by Löwdin's method, and our own script averages over energy, so counts and shares are approximate.", "A shell's centre is the mean energy of the middle 80% of its filled states, over all its element's atoms, and its marks are the means around their 10% and 90% points. Its count includes its share of the bonds, so a formally empty shell has one too.", "Energies are from the valence-band top, and states are counted down to −17 eV. A shell may have gaps between its marks, so its centre is a mean and needn't be a level. Weight in a distant band can pull a mark far out, and the centre too.", "The shares of the highest filled and the lowest empty state are means over any states that are degenerate with them. Those within 0.3 eV can differ, since a flatter band nearby can outweigh that state.", "The rest of the states lies in shells that aren't named, such as most elements' outer s, or in no orbital, as between the atoms. Most metals' empty p shells aren't projected on, so their neighbours' counts and shares take in part of that weight.", "The d shell of Sc is wide enough to take in part of the neighbours' states, so its weight in the filled states can be too high.", "These states are calculated without spin–orbit coupling, which would split Te 5p, and could mix or swap the make-up of the band edges.", "The remaining notes are on the crystal's structure and ground state.", "With spin–orbit coupling a gap in r²SCAN+rVV10 is usually too narrow, so it needn't be nearer the real one than the gap without."], "caution": "The crystal's structure or ground state is in some doubt; see the notes after the results.", "values": {"filled_shells": {"Sc 3d": {"electrons_per_atom": 1.7, "centre_eV": -2.56, "lower_mark_eV": null, "upper_mark_eV": -1.3}, "Te 5s": {"electrons_per_atom": 1.8, "centre_eV": -11.03, "lower_mark_eV": -11.6, "upper_mark_eV": -9.9}, "Te 5p": {"electrons_per_atom": 4.6, "centre_eV": -2.61, "lower_mark_eV": -4.2, "upper_mark_eV": -1.2}}, "shares_within_0.3_eV_of_the_valence_band_top_percent": {"Te 5p": 89, "Sc 3d": 9, "the rest": 2}, "shares_within_0.3_eV_of_the_conduction_band_bottom_percent": {"Sc 3d": 87, "Te 5p": 7, "the rest": 6}, "shares_of_the_highest_filled_state_percent": {"Te 5p": 98, "the rest": 1}, "shares_of_the_lowest_empty_state_percent": {"Sc 3d": 86, "Te 5p": 6, "the rest": 7}}, "structure": {"cell": {"a": 7.132, "b": 7.134, "c": 13.719, "alpha": 94.88, "beta": 95.01, "gamma": 120.01}, "sites": [["Sc", "1a", 0, 0, 0], ["Sc", "1h", 0.5, 0.5, 0.5], ["Sc", "2i", 0.0821, 0.7492, 0.2458], ["Sc", "2i", 0.1693, 0.8359, 0.508], ["Sc", "2i", 0.3284, 0.6641, 0], ["Te", "2i", 0.042, 0.3739, 0.1272], ["Te", "2i", 0.1299, 0.1224, 0.3744], ["Te", "2i", 0.206, 0.5338, 0.6255], ["Te", "2i", 0.2926, 0.2917, 0.8751], ["Te", "2i", 0.3761, 0.0423, 0.1249], ["Te", "2i", 0.4507, 0.7869, 0.3745]], "relaxed_in": "r²SCAN+rVV10", "starting_structure": "a calculated one from the Materials Project"}, "ground_state": {"method": "r²SCAN+rVV10", "program": "our DFT code", "energy_above_hull_meV_per_atom": 0, "magnetic_order": "none"}, "notes_on_the_results": {"notes": ["Part of Sc 3d lies far down, among the s bands, which pull its lower mark down to −7.1 eV, so that isn't given as a value.", "The remaining notes are on the crystal's structure and ground state.", "The ground state's band edges weren't searched for again with spin–orbit coupling, so its gap with that may be too wide.", "In r²SCAN+rVV10, a gap as narrow as this crystal's is often half the real one, or less."]}, "run_times": {"this_property": ["Our DFT code, r²SCAN+rVV10 single point with density of states (20 atoms, 75 k-points, 324-point k-mesh for the density of states): 2.3 min on 16 vCPUs (AMD EPYC)."]}}